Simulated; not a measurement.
{"formula": "Cu6Zn3As4S12", "space_group": "P1", "property": "relaxed structure and formation energy", "method": {"name": "r²SCAN", "program": "dft", "known_error": "On compounds other than oxides and halides in our tests, it missed measured formation enthalpies by 0.06 eV per atom and volumes by 1.6% on average. Its competing phases and elements may have used any of our builds. Put on one zero, their energies agreed within 0.13 meV per atom in nine of ten, but about one magnetic run in fifty ended in another state."}, "notes": ["A learned potential took the relaxation's first steps, and DFT finished it. No distortion of lower symmetry was looked for, except any that an order of spins or orbitals brings, so the crystal may be unstable against one.", "The hull is built from a list of measured and predicted phases of these elements, in the same method. Most of those were relaxed by a learned potential and then loosely by DFT, which in a few left the potential's cell as it was.", "In our tests the cohesive energies of 22 transition metals missed by 0.4 eV per atom on average, and a compound carries its elements' errors in proportion.", "A label such as Cu1 counts that element's sites, in the structure's order.", "Our list of phases has no other structure of this formula, so none was compared.", "The relaxed crystal is itself among the listed phases, one from the Materials Project.", "r²SCAN puts Cu's and Ag's filled d levels too high, so such a compound's gap is typically 0.6 to 1.1 eV too narrow, and can close."], "values": {"formation_energy_eV_per_atom": -0.431, "energy_above_hull_meV_per_atom": 34, "cohesive_energy_eV_per_atom": 3.42, "band_gap_eV": 0.99, "gap_is_direct": true, "least_direct_gap_eV": 0.99, "density_g_per_cm3": 4.38, "volume_Å3_per_atom": 19.11, "magnetic_order": "none", "dimensions_of_bonding": 3, "is_polar": true, "nearest_neighbours_Å": {"As–S": 2.24, "Cu–S": 2.26, "Zn–S": 2.31}, "neighbours": {"Cu1, Cu2, Cu3 and Cu5": "4 S at 2.27 to 2.33 Å [CuS₄ tetrahedron, angles 104 to 116°]", "Cu4 and Cu6": "4 S at 2.26 to 2.29 Å [CuS₄ tetrahedron, angles 104 to 116°]", "Zn1, Zn2 and Zn3": "4 S at 2.31 to 2.36 Å [ZnS₄ tetrahedron, angles 104 to 116°]", "As1, As2, As3 and As4": "3 S at 2.24 to 2.38 Å [AsS₃ trigonal pyramid]", "S1, S6, S8, S9, S10 and S11": "1 As at 2.29 to 2.31 Å, 2 Cu at 2.26 to 2.31 Å and 1 Zn at 2.31 to 2.34 Å", "S2, S4 and S12": "1 As at 2.24 to 2.25 Å and 3 Cu at 2.27 to 2.31 Å", "S3, S5 and S7": "1 Cu at 2.27 to 2.33 Å, 2 Zn at 2.34 to 2.36 Å and 1 As at 2.34 to 2.38 Å"}, "shortest_distances_of_other_pairs_Å": {"Cu–Cu": 3.57, "Cu–Zn": 3.6, "Zn–Zn": 3.76}, "lowest_mixture_of_other_formulas": [{"formula": "Cu9As4S12", "space_group": "R3", "share_of_atoms": 0.667, "formation_energy_eV_per_atom": -0.323, "structure_is_by_analogy": true}, {"formula": "ZnS", "space_group": "F-43m", "share_of_atoms": 0.24, "formation_energy_eV_per_atom": -0.982, "structure_is_from": "the Materials Project"}, {"formula": "As4S4", "space_group": "P2_1/c", "share_of_atoms": 0.08, "formation_energy_eV_per_atom": -0.169, "structure_is_from": "the Materials Project"}, {"formula": "As", "share_of_atoms": 0.013}], "energy_above_that_mixture_meV_per_atom": 34}, "measured": ["Measured on Cu6Zn3As4S12 (hexagonal, R3): density 4.38 g/cm³ (calculated from X-ray cell).", "Measured on Cu6Zn3As4S12 (nowackiite, R3): density 4.3 g/cm³ (single crystal, calculated from cell, X-ray)."], "structure": {"cell": {"a": 8.295, "b": 8.347, "c": 8.374, "alpha": 107.46, "beta": 107.5, "gamma": 107.16}, "sites": [["Cu", "1a", 0, 0, 0], ["Cu", "1a", 0.0607, 0.225, 0.7], ["Cu", "1a", 0.2096, 0.6874, 0.0855], ["Cu", "1a", 0.4625, 0.3826, 0.1748], ["Cu", "1a", 0.5934, 0.8353, 0.5433], ["Cu", "1a", 0.7562, 0.3193, 0.9484], ["Zn", "1a", 0.3696, 0.143, 0.4818], ["Zn", "1a", 0.5282, 0.6239, 0.8555], ["Zn", "1a", 0.6988, 0.0908, 0.2427], ["As", "1a", 0.1387, 0.4848, 0.3967], ["As", "1a", 0.2726, 0.9098, 0.7607], ["As", "1a", 0.8616, 0.5461, 0.6314], ["As", "1a", 0.9197, 0.7654, 0.3372], ["S", "1a", 0.1121, 0.9012, 0.2211], ["S", "1a", 0.2184, 0.144, 0.9175], ["S", "1a", 0.272, 0.368, 0.6027], ["S", "1a", 0.3478, 0.5846, 0.2901], ["S", "1a", 0.4267, 0.8399, 0.9966], ["S", "1a", 0.5186, 0.0576, 0.7051], ["S", "1a", 0.5898, 0.2905, 0.3907], ["S", "1a", 0.6632, 0.5335, 0.0785], ["S", "1a", 0.7468, 0.7473, 0.7576], ["S", "1a", 0.8085, 0.975, 0.4501], ["S", "1a", 0.9129, 0.218, 0.142], ["S", "1a", 0.9605, 0.4345, 0.8363]], "relaxed_in": "r²SCAN", "before_relaxation": {"source": "a calculated one from the Materials Project", "space_group": "P1", "cell": {"a": 8.355, "b": 8.413, "c": 8.433, "alpha": 107.55, "beta": 107.46, "gamma": 107.11}, "sites": [["Cu", "1a", 0, 0, 0], ["Cu", "1a", 0.0571, 0.226, 0.6959], ["Cu", "1a", 0.2035, 0.6859, 0.0848], ["Cu", "1a", 0.4604, 0.381, 0.1745], ["Cu", "1a", 0.5917, 0.8346, 0.543], ["Cu", "1a", 0.7528, 0.3239, 0.9501], ["Zn", "1a", 0.3664, 0.1427, 0.4844], ["Zn", "1a", 0.5235, 0.628, 0.856], ["Zn", "1a", 0.6973, 0.0948, 0.2409], ["As", "1a", 0.1364, 0.4875, 0.3955], ["As", "1a", 0.2691, 0.9109, 0.7595], ["As", "1a", 0.8584, 0.5482, 0.632], ["As", "1a", 0.9152, 0.7673, 0.3377], ["S", "1a", 0.1088, 0.9018, 0.2213], ["S", "1a", 0.2146, 0.1464, 0.9158], ["S", "1a", 0.2691, 0.3702, 0.6025], ["S", "1a", 0.3466, 0.5864, 0.289], ["S", "1a", 0.4212, 0.8424, 0.9979], ["S", "1a", 0.5182, 0.0581, 0.7066], ["S", "1a", 0.5863, 0.2917, 0.3916], ["S", "1a", 0.6576, 0.535, 0.0779], ["S", "1a", 0.7442, 0.7504, 0.7594], ["S", "1a", 0.8039, 0.9777, 0.4495], ["S", "1a", 0.9117, 0.22, 0.1393], ["S", "1a", 0.957, 0.4345, 0.8358]]}}, "notes_on_the_results": {"notes": ["Through its 4 S, each Cu shares corners with 5 Cu (Cu–S–Cu 104 to 118°), 3 Zn and 4 As. Through its 4 S, each Zn shares corners with 6 Cu, 2 Zn (Zn–S–Zn 106 to 112°) and 4 As. Through its 3 S, each As shares corners with 6 Cu and 3 Zn.", "The formation energy is relative to fcc Cu, hcp Zn, black As (not its usual form) and orthorhombic S₈.", "No moments survive from a start with parallel spins.", "The band gap is direct, at Γ."]}, "run_times": {"relaxation_and_ground_state": ["The learned potential PET-MAD, first guess at the structure, which DFT may not use (25 atoms): 11 s on 4 vCPUs (AMD EPYC).", "r²SCAN single point, 2 runs (25 atoms): 85 s (3×3×3 k-mesh, spin-polarised) and 3.0 min (128 k-points) on 4 vCPUs.", "r²SCAN single point (25 atoms, 96 k-points): 4 s on one H100 GPU.", "r²SCAN relaxation (25 atoms, 48 k-points, 5 steps): 37 s on 16 vCPUs (AMD EPYC).", "r²SCAN single point with band energies (25 atoms, 4×4×4 k-mesh, bands at 202 k-points): 75 s on 16 vCPUs (AMD EPYC).", "r²SCAN single point with band energies (25 atoms, 4×4×4 k-mesh, bands at 8 k-points): 99 s on 4 vCPUs (Intel Xeon 6975P-C).", "Together these used 55 vCPU-minutes and 4 s of an H100."]}}